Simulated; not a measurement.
{"formula": "Al5As2PSe3", "space_group": "Pmm2", "property": "second-order optical susceptibility", "method": {"name": "r²SCAN perturbation theory to third order, for the electrons at low frequency with the ions held", "program": "The DFT code, with our own scripts for the figures over directions", "known_error": "In our tests on 17 crystals with gaps over 1.5 eV in r²SCAN, a main entry was typically 15% from the one measured with infrared light and at worst 3 times it, in NaNO₂, and small entries were far rougher."}, "notes": ["The response has local fields but no excitons, and keeps r²SCAN's own gap, which is about 1.5 eV on its k-mesh, though a mesh can miss the band edges.", "d is half of χ⁽²⁾, in Voigt's notation with x, y and z along a, b and c. Symmetry, and Kleinman's at low frequency, gives the entries that aren't listed, and all change sign in the inverted crystal.", "A powder's d is Kurtz and Perry's root mean square over orientations, which ignores phase matching. The largest d is a size, without its sign.", "The remaining notes are on the crystal's structure and ground state.", "The gap in r²SCAN is typically 20 to 30% too narrow, by our tests."], "structure": {"cell": {"a": 3.923, "b": 11.793, "c": 5.609}, "sites": [["Al", "1a", 0, 0, 0], ["Al", "2g", 0, 0.3412, 0.0043], ["Al", "2h", 0.5, 0.1637, 0.5115], ["As", "2g", 0, 0.1695, 0.2539], ["P", "1c", 0.5, 0, 0.7572], ["Se", "1b", 0, 0.5, 0.2478], ["Se", "2h", 0.5, 0.3379, 0.7401]], "relaxed_in": "r²SCAN", "starting_structure": "a calculated one, made by putting other elements into a structure from the Materials Project or the Crystallography Open Database and relaxing it with the learned potential PET-OMat"}, "values": {"powder_d_pm_per_V": 14.3, "largest_d_with_pump_and_harmonic_polarised_alike_pm_per_V": 19.6, "light_polarised_for_that_d": "at θ = 56° from z and φ = 90° from x", "d_pm_per_V": {"d32": 17.7, "d31": -15.9, "d33": -4.63}, "refractive_indices_for_light_polarised": {"along a": 2.567, "along b": 2.552, "along c": 2.555}, "miller_ratio_pm_per_V": 0.084}, "ground_state": {"method": "r²SCAN", "program": "dft", "energy_above_hull_meV_per_atom": 6, "magnetic_order": "none"}, "notes_on_the_results": {"notes": ["Miller's ratio is the powder's d over the cube of the mean linear susceptibility. The run bounds its own numerical error at 0.04 pm/V in an entry of d."]}, "run_times": {"this_property": ["r²SCAN DFPT Raman tensors and χ⁽²⁾ with their ground state (11 atoms, 48 k-points, 352-point k-mesh for the density and further k-points of its own for the field's response): 3.1 min on 16 vCPUs (AMD EPYC)."]}}